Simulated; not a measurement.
{"material": "amorphous Hf₅₂Al₃₃Si₁₅ oxide", "family": "amorphous high-κ oxides", "design": {"base": "Hf", "second": "Si", "second_percent": 15, "third": "Al", "third_percent": 33, "fourth": null, "fourth_percent": 0, "nitrogen": 0}, "nominal_atomic_percent": {"Al": 11.64, "Hf": 18.34, "O": 64.73, "Si": 5.29}, "method": "One cell of this glass, which learned potentials quenched from the melt and DFT then relaxed. One cell's values scatter about the glass's. Springs kept the hot anions from pairing. So fast a quench leaves more disorder than a real glass has, and the composition may really crystallise or unmix. VASP then calculated the cells in r²SCAN+rVV10 at one k-point, without spin. A cell counts as relaxed if no force is over 0.15 eV/Å. A learned potential proposes how the ions follow a strain or a field, and directions in which it slides are pinned. That can leave one cell's modulus a fifth too high. The moduli are Voigt's averages, an upper bound. Neighbours are counted within 1.32 times the cation's usual distance to its three nearest anions, and their means are over the cations. The mean bond length averages each kind of bond's median. The formation energy is from the elements' crystals and molecules, whose runs had their own cutoff and k-meshes, with no correction. The electrons' responses are plain r²SCAN's. The spectrum is of independent electrons on a finer mesh, with the empty bands raised by HSE06's shift. Tauc's line is fitted where α is 30,000 to 200,000 per cm, and no gap is given where it ends well below the cells' lowest transitions. The index is at 633 nm, from ε∞ in a finite field, with that spectrum's dispersion.", "check_against_measurements": {"summary": "Against measurements on dense films and bulk glasses of oxides and oxynitrides, this method's mean error, and its root-mean-square error in a change, were: density 1% low and 5% (45 cases); Young's modulus 18% low and 21% (29 cases); index 1% high and 3% (34 cases); dielectric constant κ 3% low and 37% (76 cases); Tauc gap 13% low and 23% (31 cases, and 1 with no value). Over amorphous materials of all sorts, they were 1% high and 2% for 50 bond lengths, and 1% high and 13% for 53 coordination numbers. No formation energy or thermal conductivity was compared.", "properties": {"density": {"bar": "met", "least_change_taken_as_resolved": "12%"}, "Young's modulus": {"bar": "missed, with an error in a change of 21% (23% among films), against a bar of 11% and 64% for predicting no change", "least_change_taken_as_resolved": "26%"}, "refractive index": {"bar": "missed, with an error in a change of 4.1% among films, against a bar of 3.5% and 19% for predicting no change", "least_change_taken_as_resolved": "7%"}, "dielectric constant κ": {"bar": "missed, with an error in a change of 37% (45% among films), against a bar of 15% and 90% for predicting no change", "least_change_taken_as_resolved": "57%"}, "Tauc gap": {"bar": "missed, with an error in a change of 23%, against a bar of 9% and 39% for predicting no change", "least_change_taken_as_resolved": "26%"}, "mean bond length": {"bar": "missed, with an error in a change of 2.7% among films, against a bar of 2% and 22% for predicting no change", "least_change_taken_as_resolved": "4%"}, "mean coordination number": {"bar": "missed, with an error in a change of 13% (15% among films), against a bar of 10% and 69% for predicting no change", "least_change_taken_as_resolved": "17%"}}}, "atoms_in_the_cell": {"Al": 12, "Hf": 18, "O": 64, "Si": 5}, "density_g_per_cm3": 6.744, "youngs_modulus_gpa": 172.319, "mean_coordination": 5.457, "mean_bond_length_angstrom": 1.973, "formation_energy_ev_per_atom": -3.465, "static_dielectric_constant": 12.91, "refractive_index": 1.903, "tauc_gap_ev": 5.672, "bulk_modulus_gpa": 150.259, "shear_modulus_gpa": 65.828, "electronic_dielectric_constant": 3.538, "hse06_gap_between_levels_at_gamma_ev": 5.44, "failures": [], "structure_from_the_learned_potential": {"cubic_cell_side_angstrom": 10.508, "positions_angstrom": {"Al": [[4.857, 4.16, 7.353], [5.973, 8.38, 8.345], [4.173, 7.014, 1.593], [0.707, 8.592, 3.805], [6.085, 8.792, 5.851], [1.518, 1.02, 5.699], [7.092, 5.902, 6.632], [5.032, 9.337, 3.291], [3.241, 1.479, 10.245], [2.884, 9.009, 5.473], [8.119, 10.087, 3.837], [2.604, 3.927, 6.017]], "Hf": [[7.527, 3.703, 2.231], [9.875, 5.621, 5.418], [1.85, 6.472, 7.647], [0.44, 2.113, 8.336], [9.71, 1.191, 0.796], [1.835, 5.781, 3.629], [2.459, 0.922, 2.758], [7.525, 9.377, 0.619], [4.202, 3.746, 2.49], [9.065, 4.447, 9.181], [9.333, 7.685, 8.673], [7.647, 2.573, 6.25], [7.03, 6.704, 3.327], [9.8, 6.878, 1.591], [1.076, 9.224, 0.137], [1.497, 4.251, 0.087], [4.718, 1.009, 7.26], [6.422, 2.333, 9.938]], "O": [[5.972, 4.919, 2.959], [4.71, 1.34, 9.325], [6.324, 4.362, 6.427], [3.032, 0.267, 6.446], [3.555, 9.879, 2.644], [10.24, 2.973, 10.388], [5.905, 1.313, 5.645], [3.012, 4.145, 4.257], [0.194, 4.423, 3.865], [2.236, 7.674, 4.219], [5.09, 6.268, 0.3], [10.36, 6.9, 3.811], [4.595, 9.066, 4.997], [2.55, 8.029, 6.853], [2.128, 2.526, 9.452], [10.326, 6.761, 7.076], [5.962, 9.811, 7.286], [7.762, 0.878, 10.418], [5.318, 7.696, 2.726], [9.437, 2.606, 2.424], [1.697, 10.057, 4.526], [6.252, 0.185, 3.302], [0.197, 0.47, 9.609], [1.452, 2.623, 6.593], [3.439, 5.726, 2.45], [7.352, 8.296, 9.386], [0.883, 7.862, 9.162], [7.756, 3.77, 0.082], [3.481, 5.194, 7.031], [1.013, 1.862, 4.101], [1.409, 5.385, 5.797], [8.608, 10.458, 2.165], [6.097, 7.329, 6.894], [7.048, 2.623, 3.956], [8.906, 9.098, 7.236], [9.736, 9.385, 4.623], [8.144, 5.86, 8.026], [4.413, 8.408, 9.01], [9.027, 2.703, 7.984], [3.986, 2.801, 6.715], [3.572, 4.091, 0.55], [0.553, 4.516, 8.698], [5.879, 2.827, 1.42], [8.946, 3.93, 5.739], [3.559, 1.797, 1.382], [2.764, 5.693, 9.481], [0.92, 5.652, 1.517], [4.307, 2.013, 3.715], [0.918, 0.422, 1.561], [5.467, 9.528, 0.613], [8.447, 5.478, 2.426], [9.498, 8.837, 0.046], [3.091, 8.122, 0.746], [5.212, 4.287, 9.077], [2.876, 10.25, 10.113], [7.922, 7.885, 1.958], [8.355, 0.638, 5.442], [7.123, 8.675, 4.441], [9.409, 6.171, 10.24], [0.156, 0.485, 6.733], [1.525, 3.139, 2.002], [6.517, 2.219, 7.917], [7.884, 6.287, 5.122], [0.598, 8.429, 1.993]], "Si": [[4.228, 5.184, 10.02], [0.362, 3.022, 3.139], [4.064, 9.117, 10.385], [9.459, 10.088, 6.118], [5.808, 1.562, 4.062]]}}, "structure_relaxed_by_dft": {"cubic_cell_side_angstrom": 10.5, "positions_angstrom": {"Al": [[4.856, 4.153, 7.348], [5.97, 8.365, 8.341], [4.173, 7.003, 1.592], [0.709, 8.587, 3.797], [6.079, 8.784, 5.849], [1.521, 1.027, 5.694], [7.086, 5.893, 6.626], [5.018, 9.327, 3.283], [3.232, 1.48, 10.241], [2.879, 8.996, 5.466], [8.113, 10.068, 3.829], [2.609, 3.928, 6.012]], "Hf": [[7.515, 3.707, 2.22], [9.865, 5.621, 5.408], [1.838, 6.461, 7.651], [0.438, 2.116, 8.325], [9.699, 1.205, 0.793], [1.837, 5.778, 3.624], [2.448, 0.918, 2.762], [7.529, 9.368, 0.612], [4.192, 3.736, 2.488], [9.055, 4.448, 9.181], [9.324, 7.671, 8.669], [7.643, 2.572, 6.256], [7.025, 6.699, 3.326], [9.791, 6.879, 1.589], [1.073, 9.22, 0.13], [1.498, 4.255, 0.089], [4.717, 1.007, 7.26], [6.418, 2.31, 9.939]], "O": [[5.966, 4.917, 2.949], [4.704, 1.339, 9.327], [6.326, 4.347, 6.421], [3.03, 0.269, 6.434], [3.549, 9.869, 2.625], [10.236, 2.982, 10.363], [5.907, 1.316, 5.646], [3.006, 4.134, 4.254], [0.196, 4.433, 3.859], [2.239, 7.672, 4.219], [5.098, 6.26, 0.302], [10.354, 6.9, 3.802], [4.592, 9.057, 4.989], [2.525, 8.029, 6.847], [2.119, 2.523, 9.45], [10.307, 6.753, 7.076], [5.96, 9.801, 7.285], [7.767, 0.861, 10.405], [5.317, 7.688, 2.723], [9.429, 2.623, 2.412], [1.698, 10.054, 4.515], [6.246, 0.169, 3.306], [0.19, 0.474, 9.595], [1.459, 2.626, 6.591], [3.44, 5.714, 2.444], [7.35, 8.27, 9.38], [0.88, 7.838, 9.163], [7.759, 3.742, 0.089], [3.483, 5.195, 7.029], [1.001, 1.865, 4.105], [1.408, 5.38, 5.797], [8.61, 10.465, 2.167], [6.088, 7.317, 6.887], [7.043, 2.617, 3.934], [8.896, 9.095, 7.241], [9.736, 9.37, 4.627], [8.132, 5.848, 8.016], [4.401, 8.406, 8.991], [9.012, 2.711, 7.966], [3.986, 2.798, 6.709], [3.567, 4.088, 0.547], [0.553, 4.527, 8.69], [5.865, 2.816, 1.418], [8.936, 3.926, 5.717], [3.543, 1.8, 1.386], [2.764, 5.692, 9.474], [0.922, 5.652, 1.518], [4.296, 2.0, 3.719], [0.913, 0.428, 1.55], [5.47, 9.522, 0.603], [8.445, 5.481, 2.429], [9.494, 8.83, 0.051], [3.092, 8.108, 0.742], [5.21, 4.277, 9.07], [2.869, 10.245, 10.104], [7.926, 7.899, 1.972], [8.35, 0.637, 5.434], [7.126, 8.66, 4.448], [9.393, 6.163, 10.235], [0.159, 0.489, 6.725], [1.526, 3.146, 2.002], [6.507, 2.214, 7.921], [7.875, 6.276, 5.117], [0.604, 8.428, 1.992]], "Si": [[4.228, 5.179, 10.011], [0.359, 3.03, 3.139], [4.058, 9.113, 10.372], [9.45, 10.081, 6.116], [5.805, 1.556, 4.059]]}}, "run_times": ["melt and quench on the learned potential PET-MAD-S 1.6 (with VASP's single points, to correct its pressure), 6 runs (97 to 102 atoms): 6,352 to 9,138 s each on 4 vCPUs (AMD EPYC).", "r²SCAN+rVV10 relaxation in VASP, 6 runs (97 to 102 atoms): 208 to 1,040 s each on 16 vCPUs (AMD EPYC, Intel Xeon).", "r²SCAN response to a field in VASP, 4 runs (99 to 102 atoms): 1,426 to 2,015 s each on 16 vCPUs (AMD EPYC).", "r²SCAN+rVV10 force constants in VASP, 4 runs (99 to 102 atoms): 504 to 918 s each on 16 vCPUs (AMD EPYC).", "r²SCAN+rVV10 elastic constants in VASP, 6 runs (97 to 102 atoms): 820 to 1,168 s each on 16 vCPUs (AMD EPYC).", "HSE06 levels in VASP, 4 runs (99 to 102 atoms): 141 to 249 s each on 16 vCPUs (AMD EPYC, Intel Xeon).", "r²SCAN optical spectrum in VASP, 4 runs (99 to 102 atoms): 407 to 681 s each on 16 vCPUs (AMD EPYC)."]}